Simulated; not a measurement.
{"material": "amorphous HfO₂", "defect": "Zr in place of Hf", "method": "These results are calculated by density functional theory, in the hybrid HSE06 unless a key names another functional. The film is modelled by 6 periodic cells, with no surface, which were chosen from 12 for a low energy and a wide gap. First the learned potential PET-MAD-S 1.6 quenched them from the melt at about 70 K/ps, with springs to keep hot anions from pairing. r²SCAN then aged each by keeping whichever of over 100 local disturbances lowered it, and r²SCAN+rVV10 relaxed it to zero stress. Plain r²SCAN then relaxed its atoms once more. Each site is a random Hf atom of a cell. The film only relaxes about the defect, and isn't melted or annealed with it, so an impurity that was there during growth may be bonded otherwise. Our plane-wave PAW DFT code relaxed each charge at fixed volume and spin, first in r²SCAN (500 eV) from distorted starts and from the neighbouring charges' structures, and then in HSE06 (450 eV) from the best of those, at Γ. Spin–orbit coupling and zero-point motion are left out. Charged cells have Kumagai and Oba's correction, and vertical levels that of Gake et al., both in our own code, with the film's dielectric constants from perturbation theory in r²SCAN, at Γ in one to three of its cells.", "known_error": "In our tests, mostly on vacancies, H and main-group guests in oxides and nitrides, a site's thermodynamic level in HSE06 moved by 0.05 eV in VASP at the same structures (root mean square), by 0.2 in a cell four times as large, and by 0.2 with 60% more starts, which moved a mean of six sites by 0.1. Most hardly moved, and a few by 1 eV or more. Those starts moved HSE06's vertical levels by 0.4 eV, and formation energies in both HSE06 and r²SCAN by 0.2, apart from two sites in Si₃N₄. Where we compared them, HSE06's gaps of such cells lay from about 1.5 eV under measured ones (SiO₂ and AlN) to about 1 over (Nb₂O₅), so whether a level near an edge is in a real film's gap isn't settled.", "check_against_measurements": "In HSE06, eleven vertical levels in amorphous oxides were 0.9 eV from measured absorption, photoemission and detrapping energies (root mean square), which misses our bar of 0.6, though an absorption also has the attraction that these leave out. The error in a change was 1.2 eV, against 2.1 for predicting none. HSE06's thermodynamic levels in two silicate glasses failed against redox potentials in melts: under 80% of pairs were in order, and changes were worse than predicting none. A melt compensates each charge and these cells don't, and the errors follow the defect's charge, by about 1 eV for each unit.", "definitions": "A level is the Fermi level at which two relaxed charges are equal in energy, whatever barrier lies between them. A vertical level keeps the atoms of its first charge, and has no attraction between electron and hole. Each method's edges are its own highest filled and lowest empty levels of the same cell with nothing added. They can be tail states, and they and the film's own traps can lie on the miscoordinated atoms that a fast quench leaves. U is the level at which a charge gains an electron less that at which it loses one. It is given only at sites where every carrier is on or beside the defect, and the spin on the Zr changes in both steps with no bond between anions made or broken, so its mean needn't be the difference of the mean levels. A carrier counts as spread if under about half of it lies in a sphere of 15 atoms' volume. So small a cell can't hold a shallow, hydrogen-like state. A state with no unpaired electron is spin-restricted. Each method has its own state of each charge, which is the lowest that it found, except that one with a spread carrier has to be 0.7 eV lower to count, and one with a carrier trapped elsewhere 0.5 eV. Charges that weren't tried can be lower, as the film itself can trap further carriers. A bond is any contact within 0.45 Å of the covalent radii's sum that no third atom bridges at over 80°. Formation energies have the Fermi level at the method's own valence edge, and exchange atoms with ω-Zr and hcp Hf. They leave out what the glass itself gained, where undoing the defect shows a gain. If the Zr held all the change, its formal valence would be the charge plus 4. An atom's spin or share is that in its Voronoi cell.", "charges_tried": ["+1", "0", "−1"], "site": "2 of 6", "place_angstrom": [2.0, 7.46, 6.84], "bonds_of_the_Hf_that_was_there_in_r2scan": "O at 2.07, O at 2.08, O at 2.14, O at 2.16, O at 2.24, O at 2.27, O at 2.28 Å", "the_host_cells_atoms_by_number_of_bonds_in_r2scan": {"Hf": {"6": 9, "7": 20, "8": 6, "9": 1}, "O": {"2": 1, "3": 37, "4": 32, "5": 2}}, "structure_before_relaxing_made_from_the_r2scan_host": {"lattice_angstrom": [[10.716, 0.198, -0.135], [0.195, 10.856, 0.181], [-0.131, 0.181, 10.721]], "positions_angstrom": {"Hf1": [1.67, 3.96, 5.41], "Hf2": [6.84, 9.04, 3.73], "Hf3": [1.4, 0.49, 5.13], "Hf4": [10.37, 1.7, 2.47], "Hf5": [6.75, 5.89, 2.44], "Hf6": [5.94, 1.47, 8.75], "Hf7": [9.3, 11.17, 10.78], "Hf8": [10.06, 5.91, 7.61], "Hf9": [9.34, 3.9, 4.69], "Hf10": [2.89, 4.46, 9.14], "Hf11": [5.9, 4.32, 7.35], "Hf12": [5.94, 4.17, 10.67], "Hf13": [2.96, 1.64, 7.52], "Hf14": [10.06, 9.2, 4.92], "Hf15": [5.26, 6.97, 9.06], "Hf16": [3.14, 9.58, 9.57], "Hf17": [7.66, 6.71, 5.67], "Hf18": [6.6, 9.41, 0.5], "Hf19": [2.44, 4.19, 1.81], "Hf20": [4.82, 9.37, 6.46], "Hf21": [9.97, 4.2, 0.06], "Hf22": [1.61, 8.99, 2.24], "Hf23": [10.19, 6.52, 2.88], "Hf24": [7.77, 9.19, 8.01], "Hf25": [6.88, 1.93, 2.2], "Hf26": [0.23, 10.12, 8.13], "Hf27": [4.4, 6.13, 4.87], "Hf28": [4.11, 7.13, 1.28], "Hf29": [1.72, 1.21, 0.14], "Hf30": [8.98, 7.84, 10.76], "Hf31": [9.47, 2.66, 7.6], "Hf32": [4.57, 2.64, 4.63], "Hf33": [1.31, 6.86, 10.36], "Hf34": [4.22, 10.75, 2.73], "Hf35": [7.54, 0.67, 5.51], "O36": [5.91, 6.32, 6.53], "O37": [1.08, 9.46, 6.24], "O38": [8.3, 10.36, 4.19], "O39": [10.89, 7.74, 1.1], "O40": [1.42, 5.94, 8.25], "O41": [3.9, 3.96, 0.49], "O42": [8.36, 4.91, 6.44], "O43": [4.77, 8.72, 10.52], "O44": [1.63, 2.27, 1.87], "O45": [2.92, 12.92, 5.52], "O46": [9.86, 4.17, 8.78], "O47": [5.77, 6.01, 0.48], "O48": [3.08, 4.05, 3.8], "O49": [10.38, 2.18, 0.23], "O50": [2.34, 2.45, 9.4], "O51": [8.77, 2.79, 3.06], "O52": [10.02, 6.48, 9.68], "O53": [5.26, 10.09, 4.49], "O54": [4.22, 5.5, 7.98], "O55": [8.57, 6.46, 1.55], "O56": [6.48, 1.84, 4.32], "O57": [3.57, 8.38, 7.98], "O58": [6.67, 10.97, 7.29], "O59": [7.33, 10.84, 9.79], "O60": [0.13, 5.08, 4.43], "O61": [7.0, 8.8, 5.87], "O62": [0.42, 2.4, 4.34], "O63": [8.83, 2.14, 5.75], "O64": [1.35, 4.74, 10.56], "O65": [10.68, 10.97, 4.02], "O66": [6.36, 8.0, 1.96], "O67": [7.37, 2.75, 7.96], "O68": [8.59, 9.35, 1.06], "O69": [3.64, 8.67, 2.54], "O70": [2.53, 3.62, 7.25], "O71": [4.54, 1.8, 2.78], "O72": [8.55, 0.98, 1.52], "O73": [10.65, 4.05, 6.44], "O74": [2.51, 5.83, 5.66], "O75": [3.22, 0.0, 0.67], "O76": [6.55, 5.36, 8.98], "O77": [4.63, 5.95, 2.85], "O78": [8.79, 7.82, 4.11], "O79": [1.26, 8.44, 8.75], "O80": [4.18, 0.38, 8.78], "O81": [0.54, 10.55, 1.32], "O82": [3.32, 10.74, 6.54], "O83": [2.19, -0.24, 3.37], "O84": [8.21, 5.38, 3.88], "O85": [5.37, 4.34, 5.25], "O86": [2.31, 6.24, 1.68], "O87": [6.34, 3.89, 2.11], "O88": [6.27, 7.04, 4.18], "O89": [4.9, 2.24, 6.76], "O90": [5.87, 8.63, 8.04], "O91": [10.81, 4.87, 1.8], "O92": [6.27, 1.91, 0.17], "O93": [0.72, 1.14, 7.0], "O94": [8.09, 4.01, 0.23], "O95": [6.27, 10.57, 2.16], "O96": [10.72, 7.36, 6.23], "O97": [2.37, 8.43, 0.4], "O98": [3.75, 7.97, 5.53], "O99": [9.25, 10.14, 6.7], "O100": [8.51, 7.34, 7.49], "O101": [0.61, 8.02, 3.7], "O102": [9.55, 9.42, 9.36], "O103": [4.92, 3.32, 8.99], "O104": [7.22, 8.08, 9.89], "O105": [3.35, 6.57, 10.04], "O106": [1.63, 10.9, 9.43], "O107": [9.58, 1.03, 8.72], "Zr108": [2.0, 7.46, 6.84]}}, "gap_in_hse06_ev": 5.43, "gap_in_r2scan_ev": 4.33, "levels": [{"charges": "+1/0", "above_valence_edge_in_hse06_ev": 0.64, "below_conduction_edge_in_hse06_ev": 4.79, "above_valence_edge_in_r2scan_ev": 0.01, "notes_on_hse06": ["Here the spin changes on the atoms beside the Zr, and hardly on the Zr itself."]}, {"charges": "0/−1", "above_valence_edge_in_hse06_ev": 4.73, "below_conduction_edge_in_hse06_ev": 0.7, "above_valence_edge_in_r2scan_ev": 3.9, "notes_on_hse06": ["Here a carrier lies mainly on the film's atoms beyond the defect's first neighbours at charge −1, in a trap that the film has anyway or that the defect made."]}], "vertical_levels": [{"from_charge": "+1", "to_charge": "0", "above_valence_edge_in_hse06_ev": 2.37, "below_conduction_edge_in_hse06_ev": 3.06}], "states_in_hse06": [{"charge": "+1", "unpaired_electrons": 1, "carriers": "on or beside the defect", "lowest_of_the_charges_tried_at_fermi_levels": "below 0.64 eV", "formation_energy_in_r2scan_ev": 0.08, "correction_included_in_hse06_ev": -0.03, "bonds_of_the_added_Zr": "O at 2.04, O at 2.06, O at 2.17, O at 2.17, O at 2.22, O at 2.27, O at 2.33 Å", "atoms_with_most_spin": [{"atom": "O57", "spin": 0.48, "from_the_added_atom_angstrom": 2.2, "bonds": "Hf at 2.05, Zr at 2.17, Hf at 2.49, Hf at 2.77 Å"}, {"atom": "O79", "spin": 0.46, "from_the_added_atom_angstrom": 2.3, "bonds": "Hf at 2.12, Zr at 2.27, Hf at 2.30, Hf at 2.61 Å"}], "other_minima": [{"uncorrected_energy_over_this_in_hse06_ev": -0.23, "unpaired_electrons": 1, "carriers": "some trapped elsewhere in the film"}, {"uncorrected_energy_over_this_in_hse06_ev": -0.11, "unpaired_electrons": 1, "carriers": "some trapped elsewhere in the film"}], "unpaired_electrons_tried_in_either_method": [1], "starts": {"HSE06": 4, "r²SCAN": 9}, "largest_force_ev_per_angstrom": 0.015, "relaxed_positions_of_atoms_that_moved_over_0.15_angstrom": {"Hf16": [3.21, 9.75, 9.76], "O57": [3.28, 8.52, 8.13], "O90": [5.69, 8.59, 8.04], "O98": [3.8, 7.98, 5.68]}}, {"charge": "0", "unpaired_electrons": 0, "lowest_of_the_charges_tried_at_fermi_levels": "above 0.64 eV and below 4.73 eV", "formation_energy_in_r2scan_ev": 0.09, "bonds_of_the_added_Zr": "O at 2.07, O at 2.09, O at 2.14, O at 2.16, O at 2.24, O at 2.29, O at 2.32 Å", "unpaired_electrons_tried_in_either_method": [0], "starts": {"HSE06": 1, "r²SCAN": 9}, "largest_force_ev_per_angstrom": 0.034}, {"charge": "−1", "unpaired_electrons": 1, "carriers": "some trapped elsewhere in the film", "lowest_of_the_charges_tried_at_fermi_levels": "above 4.73 eV", "formation_energy_in_r2scan_ev": 3.99, "correction_included_in_hse06_ev": 0.19, "bonds_of_the_added_Zr": "O at 2.09, O at 2.10, O at 2.12, O at 2.18, O at 2.23, O at 2.28, O at 2.28 Å", "atoms_with_most_spin": [{"atom": "Hf16", "spin": 0.29, "from_the_added_atom_angstrom": 3.6, "bonds": "O at 2.06, O at 2.10, O at 2.15, O at 2.16, O at 2.19, O at 2.28, O at 2.40 Å"}, {"atom": "Hf26", "spin": 0.18, "from_the_added_atom_angstrom": 3.5, "bonds": "O at 2.04, O at 2.11, O at 2.11, O at 2.20, O at 2.21, O at 2.23, O at 2.24 Å"}, {"atom": "Hf13", "spin": 0.12, "from_the_added_atom_angstrom": 5.2, "bonds": "O at 2.07, O at 2.13, O at 2.13, O at 2.15, O at 2.18, O at 2.19, O at 2.23 Å"}], "other_minima": [{"uncorrected_energy_over_this_in_hse06_ev": 0.54, "unpaired_electrons": 1, "carriers": "on or beside the defect"}], "unpaired_electrons_tried_in_either_method": [1], "starts": {"HSE06": 2, "r²SCAN": 8}, "largest_force_ev_per_angstrom": 0.037, "relaxed_positions_of_atoms_that_moved_over_0.15_angstrom": {"Hf7": [9.44, 11.16, 10.73], "Hf16": [3.01, 9.68, 9.59], "Hf31": [9.27, 2.78, 7.63], "O67": [7.26, 2.86, 7.99], "O81": [0.49, 10.59, 1.57], "O82": [3.47, 10.79, 6.38], "O93": [0.89, 1.08, 7.03], "O106": [1.16, 10.81, 9.88], "O107": [9.46, 1.09, 8.61]}}]}